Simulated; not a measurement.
{"material": "amorphous Sb₃₆As₂₈Se₃₆", "nominal_atomic_percent": {"As": 28.0, "Sb": 36.0, "Se": 36.0}, "how_its_cells_were_made": "A learned potential (a NEP) cooled 6 melts of about 100 atoms (starting temperature 1200 K) at 0.7 K/ps, under 0.3 GPa, and another, PET-MAD, annealed them. VASP, in r²SCAN+rVV10 without spin, then relaxed each glass's atoms and volume at 0 K. The melts were cooled under a load, which was chosen to bring six trial glasses near their measured densities. So fast a quench leaves more disorder than a real glass has, and the composition may really crystallise or unmix.", "cell": "Number 6 of 6. One cell's values scatter about the glass's.", "atoms_in_the_cell": {"As": 28, "Sb": 36, "Se": 36}, "structure": {"method": "A learned potential's quench, last relaxed in r²SCAN+rVV10 by our DFT code.", "cubic_cell_side_angstrom": 14.316, "positions_angstrom": {"As": [[10.69, 6.15, 13.21], [12.97, 12.11, 12.14], [2.07, 13.28, 2.05], [4.65, 4.2, 2.44], [9.76, 9.68, 4.57], [4.79, 0.72, 4.55], [0.74, 3.14, 9.41], [2.69, 4.15, 3.91], [12.58, 13.39, 0.8], [4.89, 4.56, 13.33], [1.24, 3.96, 1.93], [9.19, 8.25, 6.52], [11.02, 9.17, 7.95], [10.02, 7.89, 0.44], [0.32, 0.38, 1.01], [7.09, 0.02, 7.2], [9.79, 2.95, 11.39], [2.59, 1.67, 4.02], [14.15, 5.98, 1.88], [9.21, 0.72, 8.22], [8.94, 6.63, 9.86], [5.65, 13.93, 9.15], [11.2, 13.59, 11.25], [3.31, 5.5, 11.68], [5.36, 11.59, 8.42], [12.13, 9.26, 0.29], [11.03, 11.02, 13.26], [4.28, 6.08, 0.85]], "Sb": [[1.55, 11.62, 4.13], [13.31, 6.6, 7.66], [1.64, 7.07, 0.23], [3.29, 7.53, 6.38], [8.03, 9.73, 14.08], [9.3, 12.61, 1.87], [13.68, 4.67, 11.08], [10.41, 11.83, 8.09], [0.37, 0.83, 10.74], [8.45, 5.22, 12.1], [6.4, 1.6, 2.54], [12.26, 9.76, 5.65], [7.13, 8.45, 10.58], [7.57, 6.28, 1.99], [7.63, 13.45, 10.87], [4.69, 10.7, 10.87], [3.31, 3.4, 9.99], [11.26, 0.89, 13.46], [0.35, 12.51, 8.12], [11.35, 7.53, 11.02], [3.41, 2.39, 14.06], [5.06, 11.47, 1.79], [8.89, 3.33, 8.89], [1.92, 1.7, 6.61], [6.35, 6.11, 7.58], [13.74, 2.2, 2.81], [1.28, 9.8, 10.3], [12.2, 3.27, 5.98], [8.5, 11.72, 5.93], [0.44, 7.36, 4.09], [10.26, 6.66, 3.25], [5.99, 2.29, 6.39], [10.07, 1.21, 5.74], [10.29, 3.73, 2.78], [7.37, 1.8, 12.05], [1.3, 11.26, 0.37]], "Se": [[12.34, 0.5, 9.56], [2.99, 7.41, 3.79], [6.53, 7.88, 13.06], [13.69, 1.19, 6.42], [8.2, 2.97, 5.14], [1.2, 10.07, 7.66], [13.16, 10.74, 10.16], [2.36, 13.47, 6.61], [13.74, 2.16, 12.7], [12.19, 3.36, 1.06], [8.45, 3.99, 0.96], [13.46, 8.25, 12.95], [4.07, 10.96, 4.15], [5.88, 12.32, 12.49], [7.41, 13.54, 3.35], [10.05, 9.8, 11.45], [0.66, 6.65, 9.65], [7.63, 10.64, 8.24], [1.3, 4.89, 12.99], [0.55, 5.37, 5.94], [6.51, 2.97, 9.83], [5.15, 6.97, 9.74], [0.3, 9.98, 2.43], [10.12, 6.11, 5.84], [6.89, 9.6, 2.15], [12.54, 12.31, 6.3], [2.46, 12.14, 10.65], [6.1, 5.38, 3.95], [5.15, 0.6, 0.49], [5.79, 8.23, 6.19], [3.66, 1.41, 11.66], [11.99, 4.46, 8.38], [3.56, 10.02, 0.16], [11.36, 13.94, 2.82], [8.84, 14.02, 14.1], [4.0, 5.09, 6.94]]}}, "density": {"method": "The volume that VASP's r²SCAN+rVV10 gave after the learned potential's quench.", "known_error": "It was about 4% under the measured density in 32 chalcogenide glasses and films.", "g_per_cm3": 5.28}, "thermal_conductivity": {"method": "Calculated by the harmonic theory of Allen and Feldman, in r²SCAN+rVV10 without spin, by our plane-wave PAW DFT code. That relaxed the cell's atoms again at its volume, to 0.003 eV/Å, and found its force constants by perturbation theory, at 300 eV and Γ. They were interpolated to 4×4×4 wavevectors, with the long-ranged forces of the Born charges. A mode's diffusivity sums its couplings to the others by the heat flux, and we gave that sum's delta function a Gaussian's standard deviation of 0.36 meV, which is four spacings of the lower half of the modes. The modes have Bose–Einstein statistics, and the structure is frozen at every temperature. Anharmonicity, the long free paths of sound waves, any electrons' heat and a film's interfaces are left out.", "known_error": "It usually reads low, and it failed its check on changes. For about 35 chalcogenide glasses and films at room temperature, it gave a median of about 0.75 of the measured value, and 0.6 to 1.15 for eight in ten. Most bulk selenides read about 0.7, as did Ge₂Sb₂Te₅, the best-measured film, while one laboratory's films and two Te-rich glasses mostly read high. It followed the changes among bulk Ge–Ga–Se glasses, but among like tellurides it did worse than assuming none. Other temperatures are unchecked, and many such glasses soften or crystallise below 600 K.", "at_300_k_w_per_m_k": 0.151, "along_x_y_and_z_at_300_k_w_per_m_k": [0.161, 0.148, 0.144], "by_temperature_w_per_m_k": {"100 K": 0.137, "150 K": 0.145, "200 K": 0.148, "250 K": 0.15, "300 K": 0.151, "400 K": 0.152, "500 K": 0.152, "600 K": 0.153}}, "dielectric_response": {"method": "Perturbation theory in r²SCAN+rVV10 by our DFT code, on one shifted k-point, with the ions' part from the harmonic modes at Γ. One soft mode can dominate that part in a cell.", "known_error": "These weren't checked against measurements, and defect levels in a quenched cell's gap can inflate them. In 99 chalcogenide cells the electronic constant was a median 6% above that of a method in VASP, and the static one 9%. In this cell, the program warned that the k-points may be too few for this response.", "electronic_dielectric_constant": 13.9, "static_dielectric_constant": 25.5, "mean_born_charges_e": {"As": -0.29, "Sb": 2.29, "Se": -2.06}}, "run_times": ["r²SCAN+rVV10 relaxation, perturbation theory with a field and Allen–Feldman sums in our DFT code (100 atoms): 1,012 s on 16 vCPUs (AMD EPYC)."]}